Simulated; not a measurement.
{"formula": "Ba2Au6AlSi", "space_group": "Immm", "property": "plasma frequency and Fermi velocity", "method": {"name": "r²SCAN", "program": "The DFT code and BoltzTraP2 26.3.1", "known_error": "In our tests on 28 metals, its plasma frequencies missed the measured ones by 13% in the median and were mostly too high, most of all in the magnets Fe and FeSn, at 1.7 and 2.6 times the measured."}, "notes": ["BoltzTraP2 interpolated the bands from 369 irreducible k-points. The sums over the Fermi surface are at 300 K, without spin–orbit coupling. The plasma frequency is Drude's, unscreened. All electrons are taken to have one mean free path λ, which isn't calculated. Correlations that make electrons heavier are left out."], "structure": {"cell": {"a": 6.859, "b": 7.03, "c": 10.167}, "sites": [["Ba", "4i", 0, 0, 0.2115], ["Au", "4j", 0.5, 0, 0.2544], ["Au", "8n", 0.2945, 0.2983, 0], ["Al", "2b", 0, 0.5, 0.5], ["Si", "2d", 0.5, 0, 0.5]], "relaxed_in": "r²SCAN", "starting_structure": "a calculated one from the Alexandria database"}, "values": {"plasma_frequency_eV": 4.34, "rms_fermi_velocity_1e5_m_per_s": 7.76, "resistivity_times_mean_free_path_1e-16_ohm_m2": 21.0, "lowest_plasma_frequency_eV": 4.28, "highest_plasma_frequency_eV": 4.39, "resistivity_times_mean_free_path_along_best_axis_1e-16_ohm_m2": 20.4, "resistivity_times_mean_free_path_along_worst_axis_1e-16_ohm_m2": 21.8}, "ground_state": {"method": "r²SCAN", "program": "dft", "energy_above_hull_meV_per_atom": 72, "magnetic_order": "none"}, "notes_on_the_results": {"notes": ["The plasma frequency is 4.39 eV along a, 4.36 along b and 4.28 along c, with a root mean square of 4.34. On their own k-mesh, these sums have 0.29 states per eV and atom at the Fermi level.", "The resistivity times λ is 20.4 × 10⁻¹⁶ Ω m² along a, 20.8 along b and 21.8 along c, with a harmonic mean of 21.0."]}, "run_times": {"this_property": ["r²SCAN single point with band energies, 5 runs (10 atoms, 200 k-points): from 8 s (bands at 58 k-points) to 34 s (bands at 320 k-points) on 16 vCPUs (AMD EPYC), summing to 1.8 min.", "BoltzTraP2, band interpolation and Boltzmann transport, 3 runs (10 atoms, 6 bands): from 7 s (58 irreducible k-points) to 11 s (369 irreducible k-points) on 4 vCPUs (AMD EPYC), summing to 28 s.", "Together these used 31 vCPU-minutes."]}}